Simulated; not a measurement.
{"formula": "Ca3In2As4", "space_group": "Pnnm", "property": "point defect", "of": {"defect": "Mg on In's site"}, "method": {"name": "r²SCAN+rVV10 supercell at one k-point, searched from several starting structures in PBEsol, corrected for its size, and set against HSE06's band edges", "program": "VASP 6.6.1, with our DFT code for the band edges and the permittivity, and pydefect 0.10.1 for the correction", "known_error": "Twenty-four acceptors' levels were 0.26 eV from measured ones on average, and mostly too deep; formation energies were 0.5 eV off for Schottky and Frenkel pairs, nearly all in halides, and a like calculation of neutral oxygen vacancies was 0.8 eV off."}, "notes": ["Charges from +1 to −1 were calculated, in a supercell of 72 atoms whose images lie 10.9 Å apart. There, at one mean-value k-point, away from Γ, VASP relaxed eight defect structures with PBEsol, and then, with r²SCAN+rVV10, the best at each charge that the defect held. A relaxation stops, often at its first step in the second functional, once it is predicted to gain under 4 meV more in the first or 8 meV in the second, and that gain is counted. One that runs out of steps may have up to 50 meV left. The size correction (after Kumagai and Oba) uses a static permittivity of 16 to 24 by axis.", "Only the nearest neighbours are listed, so longer bonds may be left out."], "caution": "Some of these results are doubtful; see the notes after them.", "structure": {"cell": {"a": 6.606, "b": 16.095, "c": 4.314}, "sites": [["Ca", "2a", 0, 0, 0], ["Ca", "4g", 0.2779, 0.1954, 0], ["In", "4g", 0.14, 0.4117, 0], ["As", "4g", 0.2289, 0.827, 0], ["As", "4g", 0.2576, 0.5708, 0]], "relaxed_in": "r²SCAN+rVV10", "starting_structure": "a calculated one from the Materials Project"}, "values": {"host_band_gap_eV": 0.88, "stable_charges": [0, -1], "transition_levels": [{"charges": "0/-1", "above_valence_band_eV": 0.01, "below_conduction_band_eV": 0.86, "kind": "shallow acceptor"}], "formation_energy_with_fermi_level_at_valence_band_top_eV": {"0": 0.47, "-1": 0.48}, "formation_energy_with_fermi_level_in_mid_gap_eV": 0.04, "growth_for_these_energies": {"favours_the_defect": "most", "chemical_potentials_from_elements_at_0_K_eV": {"Mg": -1.28, "In": -0.52}, "in_equilibrium_with": ["solid Ca₅In₂As₆ (structure by analogy)", "solid CaMg₂As₂ from the Materials Project"]}}, "ground_state": {"method": "r²SCAN+rVV10", "program": "our DFT code", "energy_above_hull_meV_per_atom": 0, "magnetic_order": "none"}, "notes_on_the_results": {"notes": ["Aligned by the mean electrostatic potential, HSE06's valence-band top lies 0.13 eV below r²SCAN+rVV10's, and its conduction-band bottom 0.10 eV above r²SCAN+rVV10's, whose gap is 0.65 eV with the supercell's settings. Unless it is said below, a deep level stays put while those edges move, so its depth changes by that edge's shift.", "The level (0/−1) is shallow: no deeper state of its hole was found by a search that began in PBEsol, and a hydrogen-like model with a calculated band mass of 0.27 free-electron masses binds it by roughly 0.01 eV.", "At a charge of −1, it has 4 As at 2.62 to 2.69 Å, where In had 4 As at 2.64 to 2.69 Å.", "With the Fermi level at the valence-band top, the formation energy is 1.01 eV at a charge of +1. By these runs that charge is never stable, and in a larger cell the defect may not keep it.", "With the Fermi level less than 0.39 eV below the conduction-band bottom its energy is below zero, so it would form until it had pushed the Fermi level back.", "The remaining notes are on the crystal's structure and ground state.", "Learned potentials relaxed some other structures of this formula and put them higher, and DFT didn't calculate them, so one may still be lower.", "At its size, the gap in r²SCAN+rVV10 is typically 20 to 40% too narrow, by our tests, and can be under half the real one."]}, "run_times": {"this_property": ["Our DFT code, r²SCAN single point, 2 runs (18 atoms): 15 s (24 k-points) and 22 s (84 k-points) on 4 vCPUs (AMD EPYC).", "Our DFT code, r²SCAN single point with band energies (18 atoms, 48 k-points, bands at 90 k-points): 24 s on 16 vCPUs (AMD EPYC).", "Our DFT code, r²SCAN single point with band energies (18 atoms, 48 k-points, bands at 4 k-points): 20 s on 4 vCPUs (AMD EPYC).", "Our DFT code, HSE06 single point with band energies (18 atoms, 32 k-points, bands at 1 k-point): 1.9 min on 32 vCPUs (Intel Xeon).", "Our DFT code, r²SCAN single point with band energies (18 atoms, 64 k-points, bands at 4 k-points): 21 s on 4 vCPUs (AMD EPYC).", "Our DFT code, r²SCAN DFPT Γ-point phonons, permittivity and Born charges with their ground state (18 atoms, 84 k-points, further k-points of its own for the field's response): 8.8 min on 16 vCPUs (Intel Xeon).", "pydefect, finite-size charge corrections, 8 runs: 2 to 3 s each on 4 vCPUs (AMD EPYC), summing to 18 s.", "Its runs, timed or not, include those on the perfect crystal, and any on an element, but not those behind its hull of competing phases."]}}